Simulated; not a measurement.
{"formula": "TiNiRhGa", "space_group": "F-43m", "property": "relaxed structure and formation energy", "method": {"name": "r²SCAN", "program": "dft", "known_error": "On magnetic metals in our tests, it missed measured formation enthalpies by 0.08 eV per atom and volumes by 2% on average. Its competing phases and elements may have used any of our builds. Put on one zero, their energies agreed within 0.13 meV per atom in nine of ten, but about one magnetic run in fifty ended in another state."}, "notes": ["A learned potential took the relaxation's first steps, and DFT finished it. No distortion of lower symmetry was looked for, except any that an order of spins or orbitals brings, so the crystal may be unstable against one.", "The hull is built from a list of measured and predicted phases of these elements, in the same method. Most of those were relaxed by a learned potential and then loosely by DFT, which in a few left the potential's cell as it was.", "In our tests the cohesive energies of 22 transition metals missed by 0.4 eV per atom on average, and a compound carries its elements' errors in proportion.", "Our list of phases has no other structure of this formula, so none was compared.", "r²SCAN can give a metal moments that are too large, or that the real one lacks, and can choose the wrong order."], "caution": "Some of these results are doubtful; see the notes after them.", "values": {"formation_energy_eV_per_atom": -0.7, "energy_above_hull_meV_per_atom": 53, "cohesive_energy_eV_per_atom": 5.1, "band_gap_eV": 0.0, "states_at_fermi_level_per_eV_per_atom": 0.16, "unenhanced_sommerfeld_coefficient_mJ_per_K2_per_mol_of_atoms": 0.38, "density_g_per_cm3": 8.65, "volume_Å3_per_atom": 13.39, "magnetic_order": "antiferromagnetic", "kind_of_order_is_decided_in_this_method": true, "net_moment_μB_per_formula_unit": 0.0, "dimensions_of_bonding": 3, "is_polar": false, "nearest_neighbours_Å": {"Ni–Ga": 2.59, "Ti–Rh": 2.59}, "neighbours": {"Ti": "4 Rh at 2.59 Å, 4 Ni at 2.59 Å and 6 Ga at 2.99 Å", "Ni": "4 Ga at 2.59 Å, 4 Ti at 2.59 Å and 6 Rh at 2.99 Å", "Rh": "4 Ti at 2.59 Å, 4 Ga at 2.59 Å and 6 Ni at 2.99 Å", "Ga": "4 Ni at 2.59 Å, 4 Rh at 2.59 Å and 6 Ti at 2.99 Å"}, "lowest_mixture_of_other_formulas": [{"formula": "Ni2TiGa", "space_group": "Fm-3m", "share_of_atoms": 0.5, "formation_energy_eV_per_atom": -0.555, "structure_is_from": "the Materials Project"}, {"formula": "Rh2TiGa", "space_group": "I4/mmm", "share_of_atoms": 0.5, "formation_energy_eV_per_atom": -0.951, "structure_is_from": "OQMD"}], "energy_above_that_mixture_meV_per_atom": 53}, "structure": {"cell": {"a": 5.984}, "sites": [["Ti", "4a", 0, 0, 0], ["Ni", "4c", 0.25, 0.25, 0.25], ["Rh", "4d", 0.75, 0.75, 0.75], ["Ga", "4b", 0.5, 0.5, 0.5]], "relaxed_in": "r²SCAN", "before_relaxation": {"source": "a calculated one from the Open Quantum Materials Database", "space_group": "F-43m", "cell": {"a": 6.016}, "sites": [["Ti", "4a", 0, 0, 0], ["Ni", "4c", 0.25, 0.25, 0.25], ["Rh", "4d", 0.75, 0.75, 0.75], ["Ga", "4b", 0.5, 0.5, 0.5]]}}, "notes_on_the_results": {"notes": ["The states at the Fermi level are averaged over about 0.1 eV. Its bands overlap so little that this average may be what gives it most of them, so they and the Sommerfeld coefficient are only rough.", "The formation energy is relative to ω-Ti (lower in r²SCAN than its usual form), ferromagnetic fcc Ni, fcc Rh and α-Ga.", "Any gap is under 0.05 eV, as the valence and conduction bands touch or nearly do. They are at most 0.01 eV apart."]}, "run_times": {"relaxation_and_ground_state": ["The learned potential PET-OMat, first guess at the structure, which DFT may not use (4 atoms): 11 s on 4 vCPUs (AMD EPYC).", "r²SCAN single point, 11 runs: from 6 s (4 atoms, 9×9×9 k-mesh, light settings) to 24 s (8 atoms, 432 k-points, spin-polarised, light settings) on 4 vCPUs, summing to 2.1 min.", "r²SCAN single point (8 atoms, 2,048 k-points, spin-polarised): 18 s on 16 vCPUs (AMD EPYC).", "r²SCAN relaxation, 3 runs (4 atoms): from 4 s (9×9×9 k-mesh, 4 steps) to 19 s (16×16×16 k-mesh, 4 steps) on 4 vCPUs, summing to 33 s.", "r²SCAN relaxation (8 atoms, 2,048 k-points, spin-polarised, 4 steps): 31 s on 16 vCPUs (AMD EPYC).", "r²SCAN single point with band energies, 3 runs (8 atoms, 2,048 k-points, spin-polarised): from 22 s (bands at 30 k-points) to 38 s (bands at 664 k-points) on 16 vCPUs (AMD EPYC), summing to 85 s.", "Together these used 47 vCPU-minutes."]}}